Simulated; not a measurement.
{"formula": "FeNi4Al5", "space_group": "P4/mmm", "property": "magnetocrystalline anisotropy and orbital moments", "method": {"name": "r²SCAN with spin–orbit coupling, in the projected form, by second variation, summed by tetrahedra", "program": "dft", "known_error": "On 20 ferromagnetic metals in our tests, given their measured structures and orders, it had the measured easy direction for 16 and the anisotropy constant within a factor of two for 10, but another order can reverse its sign. r²SCAN has no unique form for spins that can tilt. On 60 random magnets with small cells, in the DFT code but with smearing, older PAW data and coarser k-meshes, the spin–orbit part in its multicollinear form, which we trust less, differed from the projected form's by a median of 21%, and had the other sign for 6. In the projected form, second variation came within 10% of self-consistent runs for 56 of the 58 of those that had both."}, "notes": ["In the calculated order, spins are opposed in half of the Fe–Fe pairs at 2.85 Å and in all at 4.03 Å. The real crystal's pattern can be another.", "The anisotropy is for 0 K, and includes the dipolar energy. We haven't tested the orbital moments against measurements.", "The remaining notes are on the crystal's structure and ground state.", "r²SCAN puts the magnetic metals Cr, Fe and Co too low in energy beside many of their compounds, so one that has been made can seem unstable, most of all where that element is among its competing phases.", "r²SCAN can give a metal moments that are too large, or that the real one lacks, and can choose the wrong order."], "caution": "Some of these results are doubtful; see the notes after them.", "structure": {"cell": {"a": 2.851, "c": 14.664}, "sites": [["Fe", "1a", 0, 0, 0], ["Ni", "2g", 0, 0, 0.2053], ["Ni", "2g", 0, 0, 0.4015], ["Al", "1d", 0.5, 0.5, 0.5], ["Al", "2h", 0.5, 0.5, 0.1067], ["Al", "2h", 0.5, 0.5, 0.3038]], "relaxed_in": "r²SCAN", "starting_structure": "a calculated one from the Alexandria database"}, "values": {"anisotropy_constant_MJ_per_m3": 0.001, "anisotropy_energy_meV_per_magnetic_atom": 0.0007, "easy_axis": "c", "hard_axis": "b", "direction_is_clear_of_the_k_point_error": false, "orbital_moments_μB": {"spins along c": {"Fe": 0.054}, "spins along a": {"Fe": 0.056}}}, "ground_state": {"method": "r²SCAN", "program": "dft", "energy_above_hull_meV_per_atom": 23, "magnetic_order": "antiferromagnetic"}, "notes_on_the_results": {"notes": ["Spin–orbit coupling is added to the collinear state by second variation. In r²SCAN the spin moments within atomic spheres are Fe ±2.30 μB.", "The easiest direction comes out as c. Spins along a cost 0.0007 meV per magnetic atom more, and along b, the hardest, 0.0080. The barrier between the first two is K = 0.0010 MJ/m³, to within about 0.0149 from the k-points and how they are summed. K is too near its error, so which direction is easier isn't settled. The order has less symmetry than the crystal, and this is for the domain whose spins are reversed by the shortest step along b and kept by that along a.", "In meV per magnetic atom, the energy along a less that along c is made of +0.0006 from spin–orbit coupling in second variation with smearing, +0.0222 from removing the smearing and −0.0220 from the dipolar fields between the atoms (without a sample's shape). Half the change in each element's spin–orbit energy is Fe −0.0326, Ni +0.0386, Al −0.0036. That splits what two elements cause together equally between them, and would add up to the first part if second order were exact. The shares leave out what removing the smearing adds, so they are at best a rough guide to which element causes the anisotropy.", "Orbital moments are means over a site's atoms, projected on orthogonalised (Löwdin) atomic orbitals, in second variation, and positive where parallel to the atom's spin.", "The elements' parts nearly cancel, so second variation may be far off a self-consistent result.", "The dipolar part is summed over the spin density of the run without spin–orbit coupling. It leaves out each atom's field on itself, taking an atom to be all the points that lie nearest to it. With touching spheres as the atoms, it would be −0.0193 meV per magnetic atom, in place of −0.0220.", "In its projected form, r²SCAN sees the spin density only along the direction that is being tested, so a tilt of the spins away from that direction has no exchange field.", "The finest k-mesh has 1,440 points. The directions' energies are summed on it by tetrahedra, which have no smearing but converge more slowly with the k-mesh. The density, the spin and orbital moments and the elements' shares have a Gaussian smearing of 0.1 eV. The PAW data and the cutoff, of 561 eV, are the defaults of the DFT code.", "The remaining notes are on the crystal's structure and ground state.", "In its magnetic order, a distortion strains the crystal by up to 1.4%, which is averaged out in the structure that is given."]}, "run_times": {"this_property": ["r²SCAN single point (20 atoms, 180 k-points, spin-polarised): 16 s on 8 vCPUs (Intel Xeon).", "NumPy and SciPy, dipolar sum over the spin density: 6 s on 8 vCPUs (Intel Xeon).", "r²SCAN single point with force-theorem magnetic anisotropy, continued from the converged state, 2 runs (20 atoms, 180 k-points, spin-polarised): 85 s and 4.7 min (1,440-point k-mesh for the non-self-consistent bands) on 8 vCPUs (Intel Xeon).", "Together these used 52 vCPU-minutes."]}}